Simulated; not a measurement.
{"formula": "RbNa(O2)2", "space_group": "P-1", "property": "band gap", "method": {"name": "HSE06, without phonons or spin–orbit coupling", "program": "dft", "known_error": "We have no test on such magnets, and in our tests on 44 magnetic insulators of 3d metals HSE06 missed the measured gap by 0.7 eV on average."}, "notes": ["Coordinates of k are in the reciprocal axes of the conventional cell.", "The remaining notes are on the crystal's structure and ground state.", "r²SCAN can choose the wrong magnetic order, or give one to a crystal that really has none."], "caution": "The crystal's structure or ground state is in some doubt; see the notes after the results.", "structure": {"cell": {"a": 4.361, "b": 6.748, "c": 7.326, "alpha": 101.63, "beta": 98.33, "gamma": 101.19}, "sites": [["Rb", "2i", 0.2411, 0.2463, 0.4564], ["Na", "2i", 0.1957, 0.7749, 0.0533], ["O", "2i", 0.1257, 0.5875, 0.2967], ["O", "2i", 0.2222, 0.0432, 0.8629], ["O", "2i", 0.2543, 0.4753, 0.1694], ["O", "2i", 0.375, 0.9898, 0.7222]], "relaxed_in": "r²SCAN", "starting_structure": "a calculated one from the Alexandria database"}, "values": {"band_gap_eV": 2.19, "gap_type": "direct", "valence_top_at": "Γ", "conduction_bottom_at": "Γ", "least_direct_gap_eV": 2.19, "sizes_of_the_largest_moments_within_atomic_spheres_μB": {"O": 0.32}}, "ground_state": {"method": "r²SCAN", "program": "dft", "energy_above_hull_meV_per_atom": 37, "band_gap_eV": 0.47, "magnetic_order": "ferromagnetic", "kind_of_order_is_decided_in_this_method": false}, "notes_on_the_results": {"notes": ["Both edges belong to the minority spin.", "The valence bands are as high at the zone-boundary point k = (−0.5, 0.5, 0.5), to within 0.01 eV.", "The remaining notes are on the crystal's structure and ground state.", "The crystal's relaxation began in space group C2/m with 6 atoms in the primitive cell, and didn't keep that symmetry.", "The magnetic order is undecided, since the lowest states are too close to rank with confidence.", "The gap depends on the order: in r²SCAN and on the same k-points, another state, with opposed spins and no net moment, has a gap that is 0.26 eV wider."]}, "run_times": {"this_property": ["HSE06 single point with band energies (12 atoms, 45 k-points, bands at 10 k-points, spin-polarised): 55 s on 16 vCPUs (Intel Xeon)."]}}